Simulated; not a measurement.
{"formula": "Ag3PuBr8", "space_group": "R-3m", "property": "magnetic ordering temperature, exchange couplings and magnons", "method": {"name": "r²SCAN linear response, with a classical Monte Carlo", "program": "The DFT code and UppASD 6.0.2", "known_error": "Our tests had too few crystals with such spins to give its error, but a weak ferromagnet's temperature can be over ten times too high."}, "notes": ["These values belong to the calculated collinear order, which may well not be the real one, and another order would have others.", "The spins are turned slightly, with all the electrons free to relax, and the energy is mapped on E = −Σ J e·e over pairs of unit vectors, so a positive J favours parallel spins.", "The response is on a k-mesh of 294 points, with 132 empty bands and a smearing of 0.1 eV.", "The Curie–Weiss temperature is much rougher than an ordering temperature, and can have the wrong sign where couplings compete.", "An element's sites are numbered as they come in the structure.", "The remaining notes are on the crystal's structure and ground state.", "A partly filled 5f shell has several states in r²SCAN, and a calculation can end in one that is up to 0.1 eV per atom above the lowest, with another gap and another ranking of the magnetic orders.", "r²SCAN puts the filled 5f levels of plutonium too high and the empty ones too low, which can close a gap, and then makes its magnetic order unreliable.", "Without a U, r²SCAN+rVV10 can turn an insulating oxide or halide with moments into a metal.", "r²SCAN+rVV10 can give a metal moments that are too large, or that the real one lacks, and can choose the wrong order."], "caution": "Some of these results are doubtful; see the notes after them.", "structure": {"cell": {"a": 8.005, "c": 18.7}, "sites": [["Ag", "9d", 0.5, 0, 0.5], ["Pu", "3b", 0, 0, 0.5], ["Br", "6c", 0, 0, 0.2399], ["Br", "18h", 0.1603, 0.8397, 0.589]], "relaxed_in": "r²SCAN+rVV10", "starting_structure": "a calculated one from the Alexandria database"}, "values": {"curie_temperature_K": null}, "ground_state": {"method": "r²SCAN+rVV10", "program": "dft", "energy_above_hull_meV_per_atom": 20, "magnetic_order": "ferromagnetic"}, "notes_on_the_results": {"notes": ["Because of the f moments of Pu, none of the figures below is given as a value.", "An oxide or a halide without a gap is often a false metal, whose couplings can be far from the real crystal's.", "In this calculation it is a metal. Its spins are Pu 3.03 μB, with what they induce around them. The moments on Ag (0.14 μB) and Br1 (0.16 μB) count as induced, and not as spins. Spin–orbit coupling is left out, and the functional describes the f moments of Pu badly, so what follows may be far from the truth.", "The chief couplings in meV, each with the first atom's number of such neighbours: Pu–Pu +0.53 (2 at 7.76 Å), −0.14 (4 at 7.76 Å), +0.70 (6 at 8.01 Å), +0.16 (6 at 11.15 Å).", "All of one atom's couplings add up to: Pu +4.83 meV. The model fades them out between 7 and 14 Å, and each sum is of the faded ones, though the chief couplings are given whole. Pairs that the crystal's symmetry relates have different couplings in this order, which no Heisenberg model on a rigid lattice would give. One cause may be that the order strains the cell, so that the pairs' lengths differ from those listed by up to 0.07 Å. The couplings are therefore averaged for all but the magnons, and then add up to: Pu +4.84 meV.", "In the model this order is stable against every small turn, so no spiral, canting or other order lies lower.", "In a classical Monte Carlo (UppASD) it orders at 14 K, against 19 K in mean field. The order's stiffness depends on distant couplings, which fade out of the model between 7 and 14 Å, so the Monte Carlo's figure is rough. The Curie–Weiss temperature is +19 K.", "Magnons, by UppASD's linear spin-wave theory without anisotropy: their band is 5.4 meV wide, and the stiffness D of ħω = Dq² is 27 meV Å², the geometric mean of three principal values that run from 8.0 to 59. That is an exchange stiffness A of 0.10 pJ/m. But the long waves depend too much on distant couplings for that to be given as a value. The higher magnons would be broadened by the electrons' spin flips.", "The remaining notes are on the crystal's structure and ground state.", "The ground state's moments on plutonium are the spins alone, without the orbital moments that spin–orbit coupling brings. The real moments on plutonium, and their order, may be quite different, or they may vanish.", "A distortion to a lower symmetry strains the crystal by up to 1.0% and shifts atoms by up to 0.02 Å, which is averaged out in the structure that is given."]}, "run_times": {"this_property": ["r²SCAN single point (12 atoms, 48 k-points, spin-polarised, light settings): 25 s on 4 vCPUs (AMD EPYC).", "r²SCAN single point with exchange couplings (12 atoms, 294 k-points, spin-polarised): 24 min on 16 vCPUs (Intel Xeon).", "UppASD, classical Heisenberg Monte Carlo temperature scan with the model's ground state and spin waves (1 spin and 21 couplings per cell, supercells of some thousands of spins): 15 s on 16 vCPUs (Intel Xeon).", "Together these used 6.4 vCPU-hours."]}}